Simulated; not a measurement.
{"formula": "Hf2SnC", "space_group": "P6_3/mmc", "property": "the elastic constants, and the bulk, shear and Young's moduli", "method": {"name": "small strains, starting from the crystal as relaxed in PBE", "program": "our DFT code", "run_in": "PBE", "as_run": ["Our DFT code strained the relaxed crystal, in PBE."], "in_general": "The cell is strained slightly along each independent direction, its atoms are relaxed, and the elastic constants are read from the stresses, in the ground state's own method and magnetic order. The moduli are Hill's means for a dense polycrystal at 0 K. They say how a perfect crystal gives at first, and nothing of when it yields or breaks. Our DFT code, VASP or ABINIT gives the forces and stresses, and our own scripts fit the constants to them. Outside our DFT code they also relax the atoms, and they correct VASP's stress for its cutoff."}, "notes": ["Our DFT code strained the relaxed crystal, in PBE."], "structure": {"cell": {"a": 3.337, "c": 14.553}, "sites": [["Hf", "4f", "1/3", "2/3", 0.5847], ["Sn", "2c", "1/3", "2/3", 0.25], ["C", "2a", 0, 0, 0]], "relaxed_in": "PBE", "starting_structure": "a calculated one from the Materials Project"}, "values": {"bulk_modulus_in_GPa": 137, "shear_modulus_in_GPa": 85, "Young's_modulus_in_GPa": 212}, "notes_on_the_results": {"notes": ["Elastic constants in GPa (atoms relaxed under strains of about 2%, x along a and y in the plane of a and b): C₁₁ = 241, C₁₂ = 60.5, C₁₃ = 99.5, C₃₃ = 238, C₄₄ = 94.5.", "A polycrystal, by Hill's mean: bulk modulus 137 GPa, shear modulus 85.4 GPa, Young's modulus 212 GPa, Poisson's ratio 0.24."]}, "run_times": {"this_calculation": ["Our DFT code, PBE relaxation in a fixed cell for the elastic constants, 4 runs (8 atoms, 2,000 k-points): from 11 s (3 steps) to 62 s (4 steps) on 16 vCPUs (AMD EPYC), summing to 2.5 min."]}}